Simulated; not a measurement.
{"formula": "Zr3TiS8", "space_group": "R-3m", "property": "relaxed structure and formation energy", "method": {"name": "r²SCAN+rVV10", "program": "dft", "known_error": "On layered crystals in our tests, it missed measured formation enthalpies by 0.08 eV per atom and volumes by 1.9% on average. Its competing phases and elements may have used any of our builds. Put on one zero, their energies agreed within 0.13 meV per atom in nine of ten, but about one magnetic run in fifty ended in another state."}, "notes": ["The hull is built from a list of measured and predicted phases of these elements, in the same method. Most of those were relaxed by a learned potential and then loosely by DFT, which in a few left the potential's cell as it was.", "In our tests the cohesive energies of 22 transition metals missed by 0.4 eV per atom on average, and a compound carries its elements' errors in proportion.", "A label such as S1 counts that element's sites, in the structure's order.", "The formation energy is relative to ω-Zr (lower in r²SCAN+rVV10 than its usual form), ω-Ti (lower in r²SCAN+rVV10 than its usual form) and orthorhombic S₈.", "Our list of phases has no other structure of this formula, so none was compared."], "caution": "Some of these results are doubtful; see the notes after them.", "structure": {"cell": {"a": 7.235, "c": 17.923}, "sites": [["Zr", "9d", 0.5, 0, 0.5], ["Ti", "3b", 0, 0, 0.5], ["S", "6c", 0, 0, 0.2482], ["S", "18h", 0.16, 0.84, 0.5792]], "relaxed_in": "r²SCAN+rVV10", "before_relaxation": {"source": "a calculated one from the Alexandria database", "space_group": "C2/m", "cell": {"a": 12.565, "b": 7.258, "c": 7.987, "beta": 122.26}, "sites": [["Zr", "2a", 0, 0, 0], ["Zr", "4e", 0.25, 0.25, 0], ["Ti", "2b", 0, 0.5, 0], ["S", "4i", 0.2411, 0, 0.2195], ["S", "4i", 0.2682, 0, 0.7877], ["S", "8j", 0.0079, 0.2603, 0.7877]]}}, "values": {"formation_energy_eV_per_atom": -1.7, "energy_above_hull_meV_per_atom": 26, "cohesive_energy_eV_per_atom": 5.66, "band_gap_eV": 0.76, "gap_is_direct": false, "least_direct_gap_eV": 0.82, "density_g_per_cm3": 3.54, "volume_Å3_per_atom": 22.57, "magnetic_order": "none", "dimensions_of_bonding": 2, "is_polar": false, "nearest_neighbours_Å": {"Ti–S": 2.46, "Zr–S": 2.55}, "neighbours": {"Zr": "6 S (2 at 2.55 and 4 at 2.56 Å) [ZrS₆ octahedron, angles 85 to 95°]", "Ti": "6 S at 2.46 Å [TiS₆ octahedron]", "S1": "3 Zr at 2.55 Å", "S2": "1 Ti at 2.46 Å and 2 Zr at 2.56 Å"}, "shortest_distances_of_other_pairs_Å": {"Zr–Zr": 3.62, "Zr–Ti": 3.62}, "lowest_mixture_of_other_formulas": [{"formula": "ZrS2", "space_group": "P-3m1", "share_of_atoms": 0.75, "formation_energy_eV_per_atom": -1.796, "structure_is_from": "the Materials Project"}, {"formula": "TiS2", "space_group": "P-3m1", "share_of_atoms": 0.25, "formation_energy_eV_per_atom": -1.515, "structure_is_from": "the Materials Project"}], "energy_above_that_mixture_meV_per_atom": 26}, "notes_on_the_results": {"notes": ["DFT reaches this structure both by itself and after a learned potential has taken the relaxation's first steps. No distortion of lower symmetry was looked for, except any that an order of spins or orbitals brings, so the crystal may be unstable against one.", "The crystal's relaxation began in space group C2/m with 12 atoms in the primitive cell, and ended within 0.03 Å of the higher symmetry of space group R-3m.", "Through its 6 S, Zr shares edges with 4 Zr and 2 Ti. Through its 6 S, Ti shares edges with 6 Zr.", "The strongest bonds, judged by their lengths, form layers, and the shortest contact between those is S–S at 3.69 Å.", "The relaxed crystal is itself among the listed phases, one from Alexandria.", "No moments survive from a start with parallel spins.", "The band gap is indirect, from a point near k = (0.14, 0.12, 0) to Γ. At their nearest, the two edges' k-points lie 0.23 Å⁻¹ apart. The least direct gap lies at Γ. Here k is in the reciprocal axes of the conventional cell.", "At its size, the gap in r²SCAN+rVV10 is typically 20 to 40% too narrow, by our tests, and can be under half the real one."]}, "run_times": {"relaxation_and_ground_state": ["The learned potential PET-MAD, first guess at the structure, which DFT may not use (12 atoms): 12 s on 4 vCPUs (AMD EPYC).", "r²SCAN+rVV10 single point, 2 runs (12 atoms, 36 k-points, spin-polarised): 12 to 13 s each on 4 vCPUs (AMD EPYC).", "r²SCAN+rVV10 single point, 2 runs (12 atoms, 6×6×6 k-mesh): 9 s each on 16 vCPUs (AMD EPYC).", "r²SCAN+rVV10 relaxation, 4 runs (12 atoms): from 8 s (48 k-points, 5 steps) to 12 s (4×4×4 k-mesh, 7 steps) on 16 vCPUs (AMD EPYC), summing to 40 s.", "r²SCAN+rVV10 single point with band energies, 4 runs (12 atoms, 100 k-points): from 7 s (bands at 38 k-points) to 10 s (bands at 56 k-points) on 16 vCPUs (AMD EPYC), summing to 34 s.", "Together these used 27 vCPU-minutes."]}}